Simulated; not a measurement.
{"series": "Films of SrAg2Si2 (space group I4/mmm) with diffuse faces", "what_changes": "the face and the current's direction", "about": "These values are gathered from the members' own records, and the series may have further members that aren't given here. A pair of members is compared in the methods that have both. The methods disagree on it if two put it in opposite orders, each by more than any stated margin, and it's otherwise too close to tell if one is within that margin. Signs are counted likewise. A percentage is null where the mean size is within the margin. Agreement between methods doesn't show that they're right.", "quantities": [{"quantity": "the resistivity at 10 nm and 295 K, in µΩ cm", "methods_and_checks": ["Plane-wave PAW DFT, on perfect crystals, each at its functional's own 0 K lattice. Each film or square line is a flawless single crystal at 295 K, with the bulk's bands, and with walls that are assumed to scatter every electron diffusely. Grain boundaries, liners, surface states and confinement are left out, so the narrowest widths only show that model's limit. It's solved in the relaxation-time approximation, in which each state takes the transport time of the nearest patch of the Fermi surface in the bulk's full Boltzmann solution for scattering by phonons. A mean is over 192 evenly spread orientations, as for long grains in series. This model passed its lab check on elemental metals' films. With diffuse faces the main method differed from 16 measured rises in resistivity of thin single-crystal films, of 6 elemental metals and nearly all from one laboratory, by 39% on average (12 too low), where our limit for passing is 50%, and gave about half of the one magnet's. It differed from 12 less certain values by a factor of 1.5 on average. An earlier study of this model missed a stricter limit on more films. Lines are unchecked. No compound has a firm check. The indices count a conventional cell whose a, b and c are 4.39, 4.39 and 10.50 Å."], "members": [{"member": "(001), with the current along [100]", "r²SCAN": 19.6, "PBEsol": 18.0, "RPBE": 22.6, "r²SCAN with spin–orbit coupling": 19.7}, {"member": "(001), with the current at right angles to [100]", "r²SCAN": 19.6, "PBEsol": 18.0, "RPBE": 22.6, "r²SCAN with spin–orbit coupling": 19.7}, {"member": "(100), with the current along [010]", "r²SCAN": 19.9, "PBEsol": 18.7, "RPBE": 21.9, "r²SCAN with spin–orbit coupling": 20.0}, {"member": "(100), with the current at right angles to [010]", "r²SCAN": 12.8, "PBEsol": 12.3, "RPBE": 13.4, "r²SCAN with spin–orbit coupling": 12.9}, {"member": "(110), with the current along [1-11]", "r²SCAN": 15.0, "PBEsol": 14.3, "RPBE": 15.9, "r²SCAN with spin–orbit coupling": 15.0}, {"member": "(110), with the current at right angles to [1-11]", "r²SCAN": 18.1, "PBEsol": 17.0, "RPBE": 19.6, "r²SCAN with spin–orbit coupling": 18.1}, {"member": "(101), with the current along [010]", "r²SCAN": 20.6, "PBEsol": 19.4, "RPBE": 22.7, "r²SCAN with spin–orbit coupling": 20.7}, {"member": "(101), with the current at right angles to [010]", "r²SCAN": 13.8, "PBEsol": 13.2, "RPBE": 14.6, "r²SCAN with spin–orbit coupling": 13.9}, {"member": "(111), with the current along [1-10]", "r²SCAN": 19.8, "PBEsol": 18.4, "RPBE": 21.6, "r²SCAN with spin–orbit coupling": 19.8}, {"member": "(111), with the current at right angles to [1-10]", "r²SCAN": 13.2, "PBEsol": 12.7, "RPBE": 13.9, "r²SCAN with spin–orbit coupling": 13.3}], "agreement": {"margin": 0.2, "all methods": {"on_each_member's_sign": {"agree": 10, "disagree": 0}, "on_each_pair's_order": {"agree": 37, "disagree": 4, "too_close_to_tell": 4}}, "PBEsol against r²SCAN": {"on_each_member's_sign": {"agree": 10, "disagree": 0}, "on_each_pair's_order": {"agree": 41, "disagree": 0, "too_close_to_tell": 4}, "mean_difference": -1.04, "mean_absolute_difference_as_percent_of_the_mean_size": 6.0, "mean_absolute_difference_in_changes_between_members_as_percent_of_their_mean_size": 14.3}, "RPBE against r²SCAN": {"on_each_member's_sign": {"agree": 10, "disagree": 0}, "on_each_pair's_order": {"agree": 37, "disagree": 2, "too_close_to_tell": 6}, "mean_difference": 1.64, "mean_absolute_difference_as_percent_of_the_mean_size": 9.5, "mean_absolute_difference_in_changes_between_members_as_percent_of_their_mean_size": 29.4}, "r²SCAN with spin–orbit coupling against r²SCAN": {"on_each_member's_sign": {"agree": 10, "disagree": 0}, "on_each_pair's_order": {"agree": 41, "disagree": 0, "too_close_to_tell": 4}, "mean_difference": 0.07, "mean_absolute_difference_as_percent_of_the_mean_size": 0.4, "mean_absolute_difference_in_changes_between_members_as_percent_of_their_mean_size": 1.3}}}]}